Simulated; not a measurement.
{"formula": "Hg3Nb2(SO4)F10", "space_group": "Fdd2", "property": "refractive index and optical absorption", "method": {"name": "r²SCAN+rVV10 by independent particles, moved to HSE06's gap, without excitons, local fields, phonons or spin–orbit coupling", "program": "dft", "known_error": "In our tests on 54 crystals with direct gaps over 1.2 eV, it missed the refractive index measured below the gap by 3% on average, while Abbe numbers were about a quarter too high, and absorption near the edge was often only half the measured."}, "notes": ["Local fields would lower the index and the absorption most for light polarised perpendicular to its chains. If p, d or f levels of Hg form a band edge, spin–orbit coupling mixes them, which can brighten a weak or forbidden transition, though not one that parity forbids, and can shrink the spread between polarisations.", "The onsets share the error of HSE06's gap. In our tests on 25 oxides of early transition metals to which it gave 2 to 4 eV, HSE06 missed the measured gap, mostly an edge of absorption, by 0.4 eV on average, and was usually too wide.", "The remaining notes are on the crystal's structure and ground state.", "The gap of a halide in r²SCAN+rVV10 is typically 25 to 35% too narrow, by our tests."], "values": {"refractive_index_at_long_wavelengths": 1.92, "electronic_permittivity": 3.67, "refractive_index_at_589_nm": 2.02, "refractive_index_at_589_nm_by_polarisation": {"along a": 2.11, "along b": 2.12, "along c": 1.8}, "birefringence_at_long_wavelengths": 0.221, "birefringence_at_589_nm": 0.317, "abbe_number": 10, "onset_of_direct_absorption_at_1_per_μm_eV": 3.29, "onset_above_band_gap_eV": 0.02, "onset_of_direct_absorption_at_10_per_μm_eV": 3.34, "direct_absorption_at_589_nm_per_μm": 0, "efficiency_of_an_ideal_solar_cell_0.5_μm_thick_by_direct_absorption_percent": 2.3}, "structure": {"cell": {"a": 15.738, "b": 17.986, "c": 8.795}, "sites": [["Hg", "8a", 0, 0, 0], ["Hg", "16b", 0.1141, 0.1005, 0.961], ["Nb", "16b", 0.0572, 0.3051, 0.73], ["S", "8a", 0, 0, 0.5861], ["O", "16b", 0.041, 0.4445, 0.182], ["O", "16b", 0.0628, 0.0366, 0.4827], ["F", "16b", 0.0442, 0.1998, 0.7339], ["F", "16b", 0.0613, 0.1847, 0.2284], ["F", "16b", 0.064, 0.3047, 0.9458], ["F", "16b", 0.0665, 0.3076, 0.5165], ["F", "16b", 0.0742, 0.409, 0.7352]], "relaxed_in": "r²SCAN+rVV10", "starting_structure": "a calculated one from the Materials Project"}, "ground_state": {"method": "r²SCAN+rVV10", "program": "dft", "energy_above_hull_meV_per_atom": 0, "magnetic_order": "none"}, "notes_on_the_results": {"notes": ["Every transition is moved up by 0.55 eV, which makes the least direct gap 3.29 eV, as in HSE06. The band gap in HSE06 is 3.27 eV, and without phonons nothing is absorbed between the two.", "The transition across r²SCAN+rVV10's least direct gap, at Γ, is weak: its Kane energy 2|p|²/m is 0.66 eV, as a mean over polarisations (2.0 along a, 0.00 along b and 0.00 along c). The first transition at that point whose mean Kane energy is 1 eV or more lies 0.16 eV higher. But absorption is strong just above that gap, so the transition across the least direct gap doesn't describe the edge.", "Some polarisation reaches 1 per μm at 3.29 eV, and at 3.49 eV all of them do, a spread of 0.20 eV. By axis, it is first reached at 3.29 eV along a, 3.30 eV along b and 3.49 eV along c.", "Up to 10 eV, the mean ε₂, smoothed by 0.1 eV, has peaks of 4.2 at 4.0 eV, 1.6 at 5.2 eV and 7.0 at 7.3 eV."]}, "run_times": {"this_property": ["HSE06 single point with band energies (40 atoms, 3×3×3 k-mesh, bands at 5 k-points): 91 s on 32 vCPUs (AMD EPYC).", "r²SCAN+rVV10 single point with independent-particle optics (40 atoms, 32 k-points, 16-point k-mesh for the optics, 334 bands, k·p interpolation between the k-points): 49 s on 16 vCPUs (AMD EPYC).", "r²SCAN+rVV10 single point with independent-particle optics (40 atoms, 32 k-points, 1 k-point for the optics, 85 empty bands): 68 s on 16 vCPUs (AMD EPYC).", "Together these used 80 vCPU-minutes."]}}